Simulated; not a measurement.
{"series": "Cu(hfac)2* + H* → Cu(hfac)* + Hhfac* (Hhfac is hexafluoroacetylacetone (enol), C5H2O2F6) (hfac is hexafluoroacetylacetonate, C5HO2F6) on θ-CuAl₂(001)", "what_changes": "the layer that covers the face", "about": "These values are gathered from the members' own records, and the series may have further members that aren't given here. A pair of members is compared in the methods that have both. The methods disagree on it if two put it in opposite orders, each by more than any stated margin, and it's otherwise too close to tell if one is within that margin. Signs are counted likewise. A percentage is null where the mean size is within the margin. Agreement between methods doesn't show that they're right.", "quantities": [{"quantity": "the top above the reactants, in eV", "methods_and_checks": ["Plane-wave PAW DFT. rev-vdW-DF2 made the structures and vibrations, from starts that learned potentials proposed, and r²SCAN+rVV10, optB88-vdW and RPBE are single points on those structures. optB88-vdW is close kin to rev-vdW-DF2, so their agreement shows little. RPBE has no dispersion, so it binds large fragments too weakly, to the slab and to each other. A star marks what is adsorbed. Energies are electronic, with no zero-point energy unless they say so. PET-MAD ran with D3 dispersion. A covered cell keeps its whole layer, and no barrier to getting through that is counted. Against 15 barriers of small molecules on Ru, Rh, Ir and NiAl, derived from measurements (three are those of functionals that match molecular beams, one of them RPBE), the mean absolute error was 0.41 eV (46% of the mean size) in rev-vdW-DF2, 0.50 (55%) in r²SCAN+rVV10, 0.35 (39%) in optB88-vdW and 0.16 (18%) in RPBE. On average rev-vdW-DF2 put the 7 from the gas 0.56 eV (77%) too low, the 5 splittings on the surface 0.29 eV (31%) too low and the 3 recombinations 0.28 eV (22%) too high. In rev-vdW-DF2, 29 differences between them of over 0.2 eV (0.87 on average) were 58% off, and 86% had the right sign. So rev-vdW-DF2 missed our pass mark (0.2 eV and 25%, with differences under 50% off and 85% right in sign). RPBE met it. Trends between faces are barely tested. No measured case had a halogen, a precursor or a large ligand, or was on Mo or a silicide. That check is of clean faces. Among spectators only two values were checked, water's binding among O on Ru and CO's barrier to burning among O on Rh (with 0.44 of a layer, against the measured 0.5), and the mean absolute error was 0.18 eV (20% of the mean size) in rev-vdW-DF2, 0.33 (37%) in r²SCAN+rVV10, 0.18 (21%) in optB88-vdW and 0.27 (30%) in RPBE. These are too few for a pass."], "members": [{"member": "none", "rev-vdW-DF2": 1.21, "r²SCAN+rVV10": 1.15, "optB88-vdW": 1.36, "RPBE": 1.25}, {"member": "H*, 20 in the cell, or 10.9 a nm²", "note": "On the lowest proposed path DFT couldn't converge this step's saddle, so the barrier is only an estimate, which may be too high or too low. Its own record lists doubts. ", "r²SCAN+rVV10": 0.61, "optB88-vdW": 1.11, "RPBE": 0.9}]}]}